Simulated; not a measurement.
{"formula": "K3TlCu2F9", "space_group": "C2", "property": "Bader charges", "method": {"name": "r²SCAN+U (U = 3 eV on Cu), with Bader's analysis of the density", "program": "our DFT code", "known_error": "In our tests on over 100 crystals, our DFT code's and VASP's mean charges of an element differed by 0.01 e in the median, and by about 0.3 e at most, in perchlorates, where our DFT code's match a calculation with all the electrons."}, "notes": ["A Bader charge is not an oxidation state: in a salt it's usually smaller, and in an alloy it also counts how the atoms share the space.", "Our own script averages the atoms' charges, and gives any maximum of the density on a bond between two like atoms of a non-metal or metalloid to those atoms.", "The values leave out spin–orbit coupling.", "The remaining notes are on the crystal's structure and ground state.", "In our tests on five chlorides and bromides, the gap in r²SCAN with a U was up to 1.5 eV too narrow. We have tested no fluoride, whose gap may be several eV too narrow.", "r²SCAN+U can choose the wrong magnetic order, or give one to a crystal that really has none.", "Where Cu is beyond divalent, the gap and the moments can be false: r²SCAN with a U gave both to LaCuO₃, whose films are paramagnetic metals (Wang et al., arXiv:2504.07369, 2025).", "With a U, an order of the d orbitals can distort a crystal far more than it really does."], "values": {"mean_charges_e": {"K": 0.9, "Tl": 1.41, "Cu": 1.41, "F": -0.77}, "mean_basin_volumes_Å3": {"K": 19.2, "Tl": 20.1, "Cu": 8.9, "F": 14.6}}, "structure": {"cell": {"a": 9.968, "b": 5.971, "c": 7.626, "beta": 91.75}, "sites": [["K", "2a", 0, 0, 0], ["K", "4c", 0.1645, 0.4896, 0.7028], ["Tl", "2b", 0, 0.9849, 0.5], ["Cu", "4c", 0.1661, 0.4959, 0.1531], ["F", "2a", 0, 0.4654, 0], ["F", "4c", 0.0829, 0.7296, 0.2794], ["F", "4c", 0.107, 0.2575, 0.3527], ["F", "4c", 0.1663, 0.0408, 0.7131], ["F", "4c", 0.2494, 0.2662, 0.0241]], "relaxed_in": "r²SCAN+U (U = 3 eV on Cu)", "starting_structure": "a calculated one from the Alexandria database"}, "ground_state": {"method": "r²SCAN+U", "program": "our DFT code", "energy_above_hull_meV_per_atom": 81, "magnetic_order": "antiferromagnetic"}, "notes_on_the_results": {"notes": ["The remaining notes are on the crystal's structure and ground state.", "The crystal's relaxation began in space group P-3m1 with 15 atoms in the primitive cell, and didn't keep that symmetry."]}, "run_times": {"this_property": ["Our DFT code, r²SCAN+U single point with Bader charges (30 atoms, 240 k-points, spin-polarised): 4.9 min on 16 vCPUs (Intel Xeon)."]}}